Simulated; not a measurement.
{"formula": "Al2Te2Se", "space_group": "Imm2", "property": "spin–orbit splittings at the band edges", "method": {"name": "r²SCAN with spin–orbit coupling", "program": "dft", "known_error": "In our tests on 11 semiconductors with no atom heavier than tellurium, r²SCAN's split-off energies were typically 5% under the measured ones (in Carrier and Wei, arXiv:cond-mat/0403409), while its gaps are usually too narrow, and its spin splittings have had only one test against measurement (Sakano et al., arXiv:1205.3005)."}, "notes": ["The bands, and so the gap, were made self-consistent with spin–orbit coupling, with no atom moved.", "Coordinates of k are in the reciprocal axes of the conventional cell.", "The remaining notes are on the crystal's structure and ground state.", "The gap in r²SCAN+rVV10 is typically 20 to 30% too narrow, by our tests."], "values": {"r²SCAN_gap_without_the_coupling_eV": 2.29, "r²SCAN_gap_with_the_coupling_eV": 2.22, "valence_top_at": "near k = (0.01, 0, 0.01)", "conduction_bottom_at": "zone-boundary point k = (0, 1, 0)", "valence_spin_splitting_meV": 8, "valence_spin_splitting_coefficient_α_eV_Å": 0.37, "conduction_spin_splitting_meV": 0, "conduction_spin_splitting_coefficient_α_eV_Å": "under 0.05"}, "structure": {"cell": {"a": 4.132, "b": 12.202, "c": 5.91}, "sites": [["Al", "4d", 0, 0.1529, 0], ["Te", "4d", 0, 0.3427, 0.2169], ["Se", "2a", 0, 0, 0.2362]], "relaxed_in": "r²SCAN+rVV10", "starting_structure": "a calculated one, made by putting other elements into a structure from the Materials Project or the Crystallography Open Database and relaxing it with the learned potential PET-OMat"}, "ground_state": {"method": "r²SCAN+rVV10", "program": "dft", "energy_above_hull_meV_per_atom": 22, "magnetic_order": "none"}, "notes_on_the_results": {"notes": ["Without the coupling, neither edge is a threefold level that lies clear of the other bands, so no split-off energy is given.", "Spins at the valence edge: the band's two branches lie 7.8 meV apart. The edge lies 0.013 Å⁻¹ from Γ, where time reversal makes them meet, and 1.7 meV higher than the band there. Near Γ they part by 2αk, with a linear coefficient α of 0.37 eV Å along [1 0 0] and next to nothing across it. The spins keep mostly to one axis, along [0 1 0]. Their component along it makes up 99% of their squared length, with each direction of k weighted by its splitting squared. Rashba's pattern makes up 58% of the spins' squared length, with the same weights.", "Spins at the conduction edge: the band's two branches lie within 1 meV of each other. Near the zone-boundary point k = (0, 1, 0) they have no splitting that is linear in k, or one with a coefficient under 0.05 eV Å. The fit gives about 0.037, which is too small to be resolved here."]}, "run_times": {"this_property": ["r²SCAN single point, 2 runs (5 atoms): 7 s (64 k-points) and 9 s (243 k-points) on 4 vCPUs (AMD EPYC).", "r²SCAN single point with band energies, 2 runs (5 atoms, 64 k-points): 7 s (bands at 23 k-points) and 14 s (bands at 93 k-points) on 4 vCPUs (AMD EPYC).", "r²SCAN+SOC single point with band energies (5 atoms, 64 k-points, with a search for the band edges over many further k-points): 18 s on 16 vCPUs (AMD EPYC).", "Together these used 7.3 vCPU-minutes."]}}